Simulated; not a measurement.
{"formula": "Ga2GeO5", "space_group": "Pnnm", "property": "point defect", "of": {"defect": "O vacancy", "site": ["O", "4g", 0.0741, 0.1367, 0]}, "method": {"name": "DD-RSH-CAM supercell at one k-point, with the atoms held where r²SCAN left them after a search in PBEsol, and corrected for its size", "program": "VASP 6.6.1, with our DFT code for the band gap and the permittivities, and pydefect 0.10.1 for the correction", "known_error": "Seven anion vacancies' levels were 0.2 eV from measured ones on average."}, "notes": ["In our tests on nine oxides of Zn, Cd or main-group metals, DD-RSH-CAM's gap was always wider than the measured one, by 0.7 eV on average. So this gap may be too wide, and levels may lie nearer one edge or both than is given.", "The remaining notes are on the crystal's structure and ground state.", "The gap in r²SCAN is typically 20 to 30% too narrow, by our tests."], "caution": "Some of these results are doubtful; see the notes after them.", "values": {"host_band_gap_eV": 6.46, "stable_charges": [2, 0], "further_charges_may_be_stable": true, "transition_levels": [{"charges": "+2/0", "above_valence_band_eV": 4.9, "below_conduction_band_eV": 1.57}]}, "structure": {"cell": {"a": 8.12, "b": 8.286, "c": 5.842}, "sites": [["Ga", "4e", 0, 0, 0.2437], ["Ga", "4g", 0.1304, 0.3601, 0], ["Ge", "4g", 0.2464, 0.7511, 0], ["O", "4g", 0.0741, 0.1367, 0], ["O", "4g", 0.1003, 0.5983, 0], ["O", "4g", 0.4309, 0.638, 0], ["O", "8h", 0.229, 0.8732, 0.2439]], "relaxed_in": "r²SCAN", "starting_structure": "a calculated one from the Materials Cloud three-dimensional crystals database, as copied in the data set Massive Atomic Diversity"}, "ground_state": {"method": "r²SCAN", "program": "our DFT code", "energy_above_hull_meV_per_atom": 14, "magnetic_order": "none"}, "notes_on_the_results": {"notes": ["The perfect crystal gains by a distortion that a defect or a carrier set off in another calculation, so it is probably unstable at 0 K, and these numbers are for the undistorted form.", "Charges from +2 to 0 were calculated, in a supercell of 64 atoms whose images lie 10.0 Å apart. There, at one mean-value k-point, away from Γ, VASP relaxed nine defect structures with PBEsol, and then, with r²SCAN, the best at each charge that the defect held. A relaxation stops, often at its first step in the second functional, once it is predicted to gain under 4 meV more in the first or 8 meV in the second, and that gain is counted. One that runs out of steps may have up to 50 meV left. The size correction (after Kumagai and Oba) uses a static permittivity of 6.8 to 10.4 by axis. Of two sites it is on the one that is lowest at a charge of +2, by 0.74 eV in PBEsol. Its other charges were started only there, and on another site its levels may differ. Of the four sites that O has, only three were calculated.", "VASP then ran DD-RSH-CAM on three of the defect's structures and on the perfect cell, with the atoms held. Those are the states that were stable in r²SCAN or might become so, and the hybrid hasn't tested any other charge. The valence-band top is the perfect cell's highest level, moved by r²SCAN's step from its k-point to the true top, and the gap of 6.5 eV is DD-RSH-CAM's by our DFT code. DD-RSH-CAM's share of exact exchange falls from 100% at short range to 30% at long range, which is the inverse of the crystal's electronic permittivity, and is half way between at 0.3 Å.", "As the Fermi level rises through the gap, the defect's charge seems to go from +2 to 0. (+2/0) lies 4.90 eV above the valence-band top and 1.57 eV below the conduction-band bottom. It takes more than one electron at once, but there the charge +1 lies 0.10 eV higher, so near that a negative U isn't shown. No negative state was found to be stable in the gap.", "Counting from the valence-band top, the study from r²SCAN's energies, in HSE06's gap of 4.5 eV, has (+2/0) at 3.26 eV. That puts (+2/0) 1.22 eV below HSE06's conduction-band bottom.", "At a charge of +2, its 3 nearest Ga (at first 1.91 Å away) move about 0.25 Å outwards. At a charge of 0, its 3 nearest Ga (at first 1.91 Å away) move by 0.1 to 0.3 Å inwards.", "It didn't settle on every site, so a lower one may have been missed. No run was made at a negative charge, since the search stops where PBEsol shows no level of the defect's own for more electrons, so such a state isn't ruled out.", "The study in r²SCAN has these doubts, which the hybrid hasn't tested. A separate search, for the crystal's neutral vacancies, which our DFT code relaxed from a learned potential's guesses, found this defect lower, with a formation energy at the valence-band top of 0.85 eV at a charge of 0, though perhaps on another site. So a stable charge or a level may be missing or wrong here."]}, "run_times": {"this_property": ["Our DFT code, r²SCAN DFPT permittivity and Born charges with their ground state (32 atoms, 24 k-points, further k-points of its own for the field's response): 49 s on 16 vCPUs (AMD EPYC).", "Our DFT code, RPA@r²SCAN dielectric matrix at one q-point with its ground state (32 atoms, 2 k-points, 1,640 empty bands, 150 eV screening cutoff): 71 s on 16 vCPUs (AMD EPYC).", "Our DFT code, DD-RSH-CAM single point (32 atoms, 16 k-points): 2.0 min on 16 vCPUs (AMD EPYC).", "Our DFT code, r²SCAN single point (32 atoms, 24 k-points): 14 s on 4 vCPUs (AMD EPYC).", "Our DFT code, HSE06 single point (32 atoms, 16 k-points): 78 s on 16 vCPUs (AMD EPYC).", "Our DFT code, r²SCAN single point with band energies (32 atoms, 54 k-points, bands at 4 k-points): 18 s on 4 vCPUs (AMD EPYC).", "Our DFT code, r²SCAN DFPT Γ-point phonons, permittivity and Born charges with their ground state (32 atoms, 24 k-points, further k-points of its own for the field's response): 1.9 min on 16 vCPUs (AMD EPYC).", "pydefect, finite-size charge corrections, 10 runs: 2 to 3 s each on 4 vCPUs, summing to 27 s.", "Its runs, timed or not, include those on the perfect crystal, and the semilocal search for the defect's structures."]}}